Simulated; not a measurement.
{"reaction": "NbCl5(py) → NbCl5 + pyridine", "what": "Loss of py from pentachloro(pyridine)niobium as a neutral molecule, in the gas", "ligands": {"py": "pyridine"}, "about": "Each species is calculated as one uncharged molecule in vacuum, in its lowest form found, whatever its form in a real solid, liquid or vapour. Molecules are chosen to fill series, and some have never been made.", "series": ["Loss of py from MCl5(py) as a neutral molecule, in the gas", "Loss of L from NbCl5L as a neutral molecule, in the gas"], "method": {"program": "The DFT code, in Gaussian basis sets, with all electrons and scalar relativity (X2C).", "structures": "Shapes, conformers and spins were searched with the learned potential OrbMol-v2. The lowest few of each spin were then relaxed in PBE0-D3(BJ), which also gave the harmonic vibrations. That used x2c-TZVPPall on C and H, and the energies' basis on other atoms.", "energies": "Single points on those structures, each with a search for lower electronic states, in x2c-TZVPPall (quadruple zeta from K on) with added diffuse functions, and with no counterpoise correction. Open shells are unrestricted, and so is a singlet where that lowers it. Each species has the spin that is lowest in ωB97M-V, which is the main method. ωB97M(2) is a double hybrid.", "CCSD(T)": "On restricted Hartree–Fock orbitals, in x2c-TZVPPall, plus MP2's change on going to x2c-QZVPPall with added diffuse functions. Hf to Hg instead have cc-pwCVTZ-PP and cc-pwCVQZ-PP, with core potentials. The valence is correlated, with any shells just under it, and the rest is frozen. It isn't extrapolated to a complete basis.", "thermal_terms": "An ideal gas at 1 bar, of rigid rotors with PBE0-D3(BJ)'s unscaled harmonic vibrations. The entropy of modes under about 100 cm⁻¹ is damped by Grimme's formula. Only one conformer counts, so entropies and free energies of floppy molecules are rough. All the methods share these terms, and the spin–orbit shift.", "charges_and_bond_orders": "Intrinsic charges and spin populations come from the DFT code's own form of intrinsic atomic orbitals, and bond orders are Wiberg–Mayer indices in similar orbitals.", "spin_orbit_coupling": "Its shift is that of self-consistent two-component PBE0, in a triple-zeta basis with spin–orbit core potentials on heavy atoms. A light degenerate radical has its first-order lowering instead, and a free F, Cl or Br atom has its hydride's shift plus that lowering (an atom's from the DFT code's built-in PBE atom)."}, "check_against_measurements": "This reaction counts as unchecked, as the check had too few cases like it. On 25 measured binding enthalpies of neutral ligands (mostly CO on transition metals, and amines and ethers on group 13), ωB97M-V is off by a mean of 13 kJ/mol (12%), and misses the marks that were set beforehand.", "check_of_the_search": "Of 139 random reactions that were searched again, with 2.5 times the effort and other random starts, 0 of 263 species and 2 of 32 saddles came out over 4 kJ/mol lower. The largest fall in a barrier was 41 kJ/mol (13%). The reaction enthalpies moved by a mean of 0.1 kJ/mol (0.04%). That leaves out 1 whose repeat hadn't ended.", "products_less_reactants": {"enthalpy_at_298_K_kJ_per_mol": {"ωB97M-V": 111.1, "PBE0-D3(BJ)": 106.6, "r²SCAN-D4": 104.7, "ωB97M(2)": 117.7, "CCSD(T)": 116.4}, "agreement": "The 5 values agree on its sign. They span 13 kJ/mol, or 12% of ωB97M-V's.", "its_parts_kJ_per_mol": {"ωB97M-V electronic energy": 118.6, "spin–orbit shift": -0.1, "PBE0-D3(BJ) zero-point energy": -6.5, "heating to 298 K": -0.9}, "PBE0-D3(BJ)_entropy_at_298_K_J_per_mol_K": 171, "ωB97M-V_Gibbs_energy_at_1_bar_kJ_per_mol": {"298 K": 60, "500 K": 24, "700 K": -11}, "D3(BJ)_dispersion's_part_of_PBE0's_value_kJ_per_mol": 25.4}, "the_broken_bond_in_PBE0-D3(BJ)": {"ligand": "py", "distances_Å": {"Nb–N": 2.375}, "bond_order": 0.33, "relaxed_force_constant_N_per_m": 95, "ligand's_intrinsic_charge_e": 0.21, "ligand's_Bader_charge_e": 0.12, "electronic_energy_to_part_the_unrelaxed_fragments_kJ_per_mol": 152, "their_relaxation_afterwards_kJ_per_mol": {"the rest": -37, "the ligand": -1}}, "ceilings_on_the_rate": {"method": "A rough ceiling, as no path was searched: the equilibrium constant, times the rate at which the two products would rejoin if every collision of hard spheres 5 Å across did so, and at most kT/h. A barrier to rejoining, a change of spin or the need to line up makes the real rate lower, perhaps by powers of ten. It's the forward rate alone, in the high-pressure limit, so a small molecule at a reactor's pressure can be far slower, and a surface far faster. The rates aren't checked against measurements, and an error of 10 kJ/mol changes one 8-fold at 300 °C. The methods share their entropies, whose error can be tenfold too, and isn't in the spread.", "200 °C": {"log10_of_the_rate_per_s": {"ωB97M-V": 6.5, "PBE0-D3(BJ)": 7.0, "r²SCAN-D4": 7.2, "ωB97M(2)": 5.8, "CCSD(T)": 5.9}, "spread_across_methods_in_powers_of_ten": 1.4, "in_ωB97M-V": {"set_by": "the products' parting", "ΔH_kJ_per_mol": 108, "log10_of_the_prefactor_of_exp(−ΔH/RT)_per_s": 18.5}}, "300 °C": {"log10_of_the_rate_per_s": {"ωB97M-V": 8.6, "PBE0-D3(BJ)": 9.0, "r²SCAN-D4": 9.2, "ωB97M(2)": 8.0, "CCSD(T)": 8.1}, "spread_across_methods_in_powers_of_ten": 1.2, "in_ωB97M-V": {"set_by": "the products' parting", "ΔH_kJ_per_mol": 107, "log10_of_the_prefactor_of_exp(−ΔH/RT)_per_s": 18.4}}, "400 °C": {"log10_of_the_rate_per_s": {"ωB97M-V": 10.1, "PBE0-D3(BJ)": 10.4, "r²SCAN-D4": 10.6, "ωB97M(2)": 9.6, "CCSD(T)": 9.7}, "spread_across_methods_in_powers_of_ten": 1.0, "in_ωB97M-V": {"set_by": "the products' parting", "ΔH_kJ_per_mol": 105, "log10_of_the_prefactor_of_exp(−ΔH/RT)_per_s": 18.3}}}, "species": [{"species": "NbCl5(py)", "name": "pentachloro(pyridine)niobium", "formula": "C5H5Cl5NNb", "spin": "singlet", "starts_relaxed": {"by the learned potential": 40, "by DFT, until clearly higher": 1}, "in_PBE0-D3(BJ)": {"bonds_to_the_centre": [{"ligand": "Cl", "count": 4, "distances_Å": {"Nb–Cl": 2.326}, "bond_order": 0.91, "relaxed_force_constant_N_per_m": 194, "ligand's_intrinsic_charge_e": -0.32}, {"ligand": "Cl", "count": 1, "distances_Å": {"Nb–Cl": 2.265}, "bond_order": 1.07, "relaxed_force_constant_N_per_m": 255, "ligand's_intrinsic_charge_e": -0.23}, {"ligand": "py", "count": 1, "distances_Å": {"Nb–N": 2.375}, "bond_order": 0.33, "relaxed_force_constant_N_per_m": 95, "ligand's_intrinsic_charge_e": 0.21}], "angles_degrees": {"Cl–Nb–Cl": [89, 97, 166], "Cl–Nb–N": [83, 180]}, "centre's_charge_e": {"intrinsic": 1.31, "Bader": 2.51}, "dipole_moment_D": 6.4, "highest_filled_level_eV": -8.3, "orbital_gap_eV": 4.58, "zero_point_energy_kJ_per_mol": 258.4, "entropy_at_298_K_J_per_mol_K": 504, "strongest_harmonic_infrared_bands_[cm⁻¹,km/mol]": [[383, 412], [413, 161], [712, 52], [1493, 38], [1680, 45]], "atoms_Å": "Nb 0.000 0.000 0.000; Cl -1.707 -1.070 -1.163; Cl 1.943 1.102 0.646; Cl -0.944 -0.128 2.055; Cl 1.159 -2.015 0.090; Cl -0.923 2.046 -0.611; C 0.994 -0.923 -2.971; C 1.558 -0.886 -4.231; C 2.140 0.291 -4.669; C 2.135 1.388 -3.825; C 1.550 1.269 -2.580; N 0.988 0.134 -2.156; H 0.530 -1.823 -2.593; H 1.535 -1.772 -4.850; H 2.591 0.352 -5.652; H 2.576 2.331 -4.117; H 1.525 2.102 -1.892"}}, {"species": "NbCl5", "name": "niobium pentachloride", "formula": "Cl5Nb", "spin": "singlet", "starts_relaxed": {"by the learned potential": 16, "by DFT, until clearly higher": 3}, "in_PBE0-D3(BJ)": {"bonds_to_the_centre": [{"ligand": "Cl", "count": 3, "distances_Å": {"Nb–Cl": 2.263}, "bond_order": 1.06, "relaxed_force_constant_N_per_m": 229, "ligand's_intrinsic_charge_e": -0.23}, {"ligand": "Cl", "count": 2, "distances_Å": {"Nb–Cl": 2.312}, "bond_order": 0.95, "relaxed_force_constant_N_per_m": 216, "ligand's_intrinsic_charge_e": -0.3}], "angles_degrees": {"Cl–Nb–Cl": [90, 120, 180]}, "centre's_charge_e": {"intrinsic": 1.28, "Bader": 2.43}, "dipole_moment_D": 0.0, "highest_filled_level_eV": -9.15, "orbital_gap_eV": 4.86, "zero_point_energy_kJ_per_mol": 17.7, "entropy_at_298_K_J_per_mol_K": 394, "strongest_harmonic_infrared_bands_[cm⁻¹,km/mol]": [[146, 7], [176, 6], [404, 246], [438, 264]], "atoms_Å": "Nb 0.000 0.000 0.000; Cl -1.418 -1.744 0.259; Cl -1.399 1.328 1.274; Cl 1.399 -1.327 -1.276; Cl -0.253 1.413 -1.749; Cl 1.671 0.332 1.489"}}, {"species": "pyridine", "name": "pyridine", "formula": "C5H5N", "smiles": "c1ccncc1", "spin": "singlet"}], "run_times": ["search over shapes, conformers and spins, with the learned potential OrbMol-v2, 3 runs (6 to 17 atoms): 12 to 135 s each on 4 vCPUs (AMD EPYC).", "PBE0-D3(BJ) relaxations and vibrations, in the DFT code (17 atoms): 551 s on 8 vCPUs (AMD EPYC).", "single points in four functionals, with PBE0's charges and bond orders, in the DFT code (17 atoms): 275 s on 8 vCPUs (AMD EPYC).", "PBE0-D3(BJ) relaxations and vibrations, in the DFT code, 2 runs (6 to 11 atoms): 23 to 376 s each on 4 vCPUs (AMD EPYC).", "single points in four functionals, with PBE0's charges and bond orders, in the DFT code, 2 runs (6 to 11 atoms): 44 to 69 s each on 4 vCPUs (AMD EPYC).", "PBE0 single points without and with spin–orbit coupling, in the DFT code (17 atoms): 53 s on 8 vCPUs (AMD EPYC).", "CCSD(T) in a triple-zeta basis, and MP2 in a quadruple-zeta one, in the DFT code (17 atoms): 31 s on one H200.", "PBE0 single points without and with spin–orbit coupling, in the DFT code, 2 runs (6 to 11 atoms): 5 to 12 s each on 4 vCPUs (AMD EPYC).", "CCSD(T) in a triple-zeta basis, and MP2 in a quadruple-zeta one, in the DFT code, 2 runs (6 to 11 atoms): 17 to 39 s each on 16 vCPUs (AMD EPYC).", "PBE0-D3(BJ) single points of the two unrelaxed fragments, in the DFT code (6 atoms): 15 s on 8 vCPUs (AMD EPYC)."]}